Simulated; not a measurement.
{"formula": "Sn3TeSe8", "space_group": "R-3m", "property": "point defect", "of": {"defect": "Te vacancy"}, "method": {"name": "r²SCAN+rVV10 supercell at one k-point, searched from several starting structures in PBEsol, corrected for its size, and set against HSE06's band edges", "program": "VASP 6.6.1, with our DFT code for the band edges and the permittivity, and pydefect 0.10.1 for the correction", "known_error": "This sort of defect wasn't checked systematically, but donors' levels deeper than 0.1 eV were 0.4 eV from measured ones on average, and anion vacancies' 0.6 eV; formation energies were 0.5 eV off for Schottky and Frenkel pairs, nearly all in halides, and a like calculation of neutral oxygen vacancies was 0.8 eV off; those tests had no host whose gap r²SCAN closes."}, "caution": "Some of these results are doubtful; see the notes after them.", "values": {"host_band_gap_eV": 0.3, "stable_charges": [2, 1, 0], "transition_levels": [{"charges": "+2/+1", "above_valence_band_eV": 0.1, "below_conduction_band_eV": 0.21}, {"charges": "+1/0", "above_valence_band_eV": 0.21, "below_conduction_band_eV": 0.1}], "formation_energy_with_fermi_level_at_valence_band_top_eV": {"+2": 1.25, "+1": 1.35, "0": 1.55}, "formation_energy_with_fermi_level_in_mid_gap_eV": 1.5, "growth_for_these_energies": {"favours_the_defect": "most", "chemical_potentials_from_elements_at_0_K_eV": {"Te": -0.04}, "in_equilibrium_with": ["the phases into which the crystal would decompose, in its place", "elemental Se", "solid TeSe₂ from the Materials Project"]}, "opposite_growth": {"chemical_potentials_from_elements_at_0_K_eV": {"Te": -0.03}, "in_equilibrium_with": ["the phases into which the crystal would decompose, in its place", "solid TeSe₂ from the Materials Project", "solid Te₂Se from our own calculations"], "adds_to_formation_energy_eV": 0.01}, "unpaired_electrons": {"+2": 0, "+1": 1, "0": 0}}, "structure": {"cell": {"a": 7.705, "c": 18.905}, "sites": [["Sn", "9d", 0.5, 0, 0.5], ["Te", "3b", 0, 0, 0.5], ["Se", "6c", 0, 0, 0.2492], ["Se", "18h", 0.1618, 0.8382, 0.0815]], "relaxed_in": "r²SCAN+rVV10", "starting_structure": "a calculated one from the Alexandria database"}, "ground_state": {"method": "r²SCAN+rVV10", "program": "our DFT code", "energy_above_hull_meV_per_atom": 14, "magnetic_order": "none"}, "notes_on_the_results": {"notes": ["Charges from +2 to −4 were calculated, in a supercell of 48 atoms whose images lie 10.9 Å apart. There, at one mean-value k-point, away from Γ, VASP relaxed 49 defect structures with PBEsol, and then, with r²SCAN+rVV10, the best at each charge that the defect held. A relaxation stops, often at its first step in the second functional, once it is predicted to gain under 4 meV more in the first or 8 meV in the second, and that gain is counted. One that runs out of steps may have up to 50 meV left. The size correction (after Kumagai and Oba) uses a static permittivity of 7 to 35 by axis, from our DFT code's perturbation theory with r²SCAN. That functional gives this crystal next to no gap, so the permittivity is a rough one, from a coarse k-mesh that avoids the points of high symmetry.", "Aligned by the mean electrostatic potential, HSE06's valence-band top lies 0.13 eV below r²SCAN+rVV10's, and its conduction-band bottom 0.17 eV above r²SCAN+rVV10's, whose gap is 0.01 eV with the supercell's settings. Since its bands meet or nearly do, r²SCAN+rVV10's edges needn't be the same states as HSE06's, so whatever rests on them is rough. Spin–orbit coupling is left out, and may narrow that gap by up to a few tenths of an eV. Unless it is said below, a deep level stays put while those edges move, so its depth changes by that edge's shift.", "At a charge of 0, one Se atom nearby moves 2.5 Å, into the empty site, and then has 4 Se at 2.55 to 2.77 Å. At a charge of +1, with one unpaired electron and 81% of the atoms' spin on two Se, one Se atom nearby moves 2.6 Å, into the empty site, and then has 5 Se at 2.56 to 2.98 Å. At a charge of +2, one Se atom nearby moves 2.9 Å, into the empty site, and then has 5 Se at 2.40 to 2.79 Å.", "These energies put the crystal 14 meV per atom above its competing phases of other formulas, which is within the functional's error, so it is taken as level with them, which narrows the chemical potentials' range or fixes them.", "At a charge of −2 or above, the vacancy's holes can bond the anions around it in many ways. So further starting structures brought those anions together, or moved one towards the empty site. The most promising new structures, if any, were also relaxed in r²SCAN+rVV10, and count where it finds them clearly lower. A still lower one isn't ruled out. That near the valence-band top, and at so high a charge, (+2/+1) may not lie in the gap at all, given the error of the correction for the cell's size.", "With the Fermi level at the valence-band top, the formation energy is 3.21 eV at a charge of −1, 3.34 eV at −2, 4.54 eV at −3 and 5.28 eV at −4. By these runs those charges are never stable, and in a larger cell the defect may not keep them.", "The level (+2/+1) lies inside r²SCAN's own valence band, and would leave the gap if it moved with that edge to HSE06's. The charge +1 is stable by only 0.06 eV, which is within this method's error, so it may not be stable at all. At a charge of 0, +1 and +2 it has in effect become Se on Te's site beside a vacancy of Se. No barrier to that change was calculated, so a plain vacancy may persist, with other levels. Only the nearest neighbours are listed, so longer bonds may be left out.", "The remaining notes are on the crystal's structure and ground state.", "The crystal's relaxation began in space group C2/m with 12 atoms in the primitive cell, and ended within 0.03 Å of the higher symmetry of space group R-3m.", "The ground state's bands, in r²SCAN+rVV10, touch or overlap only slightly, and that functional can close a real gap."]}, "run_times": {"this_property": ["Our DFT code, r²SCAN single point, 2 runs (12 atoms): 13 s (3×3×3 k-mesh) and 33 s (5×5×5 k-mesh) on 4 vCPUs (Intel Xeon).", "Our DFT code, r²SCAN single point (12 atoms, 300 k-points): 24 s on 16 vCPUs (Intel Xeon).", "Our DFT code, r²SCAN single point with band energies, 3 runs (12 atoms, 5×5×5 k-mesh): from 11 s (bands at 30 k-points) to 26 s (bands at 240 k-points) on 16 vCPUs (Intel Xeon), summing to 50 s.", "Our DFT code, r²SCAN single point with band energies (12 atoms, 4×4×4 k-mesh, bands at 4 k-points): 20 s on 4 vCPUs (Intel Xeon).", "Our DFT code, HSE06 single point with band energies (12 atoms, 48 k-points, bands at 2 k-points): 3.5 min on 16 vCPUs (Intel Xeon).", "Our DFT code, r²SCAN DFPT permittivity and Born charges with their ground state (12 atoms, 3×3×3 k-mesh): 4.4 min on 16 vCPUs (Intel Xeon).", "Our DFT code, r²SCAN DFPT Γ-point phonons with their ground state (12 atoms, 3×3×3 k-mesh): 14 min on 16 vCPUs (Intel Xeon).", "pydefect, finite-size charge corrections, 42 runs: 2 to 4 s each on 4 vCPUs, summing to 2.0 min.", "Its runs, timed or not, include those on the perfect crystal, and any on an element, but not those behind its hull of competing phases."]}}